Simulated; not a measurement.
{"formula": "Fr3Sb2Cl9", "space_group": "P-3m1", "property": "spin–orbit splittings at the band edges", "method": {"name": "r²SCAN with spin–orbit coupling", "program": "dft", "known_error": "In our tests on 11 semiconductors with no atom heavier than tellurium, r²SCAN's split-off energies were typically 5% under the measured ones (in Carrier and Wei, arXiv:cond-mat/0403409), while its gaps are usually too narrow, and its spin splittings have had only one test against measurement (Sakano et al., arXiv:1205.3005)."}, "notes": ["The bands, and so the gap, were made self-consistent with spin–orbit coupling, with no atom moved.", "The crystal has an inversion, which with time reversal keeps every level twofold, so no band's spins are split.", "The remaining notes are on the crystal's structure and ground state.", "Nearly all the compounds of Fr from which the hull is built are copies of like elements' compounds, so a missing competing phase is likelier than usual.", "The gap of a halide in r²SCAN+rVV10 is typically 25 to 35% too narrow, by our tests.", "With spin–orbit coupling a gap in r²SCAN+rVV10 is usually too narrow, so it needn't be nearer the real one than the gap without."], "structure": {"cell": {"a": 7.572, "c": 9.296}, "sites": [["Fr", "1a", 0, 0, 0], ["Fr", "2d", "1/3", "2/3", 0.3303], ["Sb", "2d", "1/3", "2/3", 0.8114], ["Cl", "3e", 0.5, 0, 0], ["Cl", "6i", 0.1732, 0.8268, 0.6636]], "relaxed_in": "r²SCAN+rVV10", "starting_structure": "a guess, made by putting other elements into another crystal's structure, with its cell estimated from like compounds, by learned potentials and a fit to DFT's volumes"}, "values": {"r²SCAN_gap_without_the_coupling_eV": 2.51, "r²SCAN_gap_with_the_coupling_eV": 2.24, "valence_top_at": "Γ", "conduction_bottom_at": "A", "valence_spin_splitting_meV": 0, "valence_spin_splitting_coefficient_α_eV_Å": 0, "conduction_spin_splitting_meV": 0, "conduction_spin_splitting_coefficient_α_eV_Å": 0}, "ground_state": {"method": "r²SCAN+rVV10", "program": "dft", "energy_above_hull_meV_per_atom": 0, "magnetic_order": "none"}, "notes_on_the_results": {"notes": ["Without the coupling, neither edge is a threefold level that lies clear of the other bands, so no split-off energy is given."]}, "run_times": {"this_property": ["r²SCAN single point, 2 runs (14 atoms): 17 s (18 k-points) and 42 s (100 k-points) on 4 vCPUs (Intel Xeon).", "r²SCAN single point with band energies, 2 runs (14 atoms, 18 k-points): 32 s (bands at 14 k-points) and 43 s (bands at 24 k-points) on 4 vCPUs (Intel Xeon).", "r²SCAN+SOC single point with band energies (14 atoms, 18 k-points, with a search for the band edges over many further k-points): 7.3 min on 16 vCPUs (Intel Xeon).", "Together these used 2.1 vCPU-hours."]}}